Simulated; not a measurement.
{"series": "Core levels after adsorption of the compounds M(NMe2)4 on hydroxylated monoclinic HfO₂(-111), with 2.3 terminal OH and 2.3 bridging OH per nm²", "what_changes": "the central atom M", "about": "These values are gathered from the members' own records, and the series may have further members that aren't given here. A pair of members is compared in the methods that have both. The methods disagree on it if two put it in opposite orders, each by more than any stated margin, and it's otherwise too close to tell if one is within that margin. Signs are counted likewise. A percentage is null where the mean size is within the margin. Agreement between methods doesn't show that they're right.", "quantities": [{"quantity": "shift of the named atom's line from the free molecule's, in eV", "methods_and_checks": ["Plane-wave PAW DFT in VASP 6.6.1, as the difference of total energies with and without a core hole, corrected on a surface for the hole's periodic images. Each functional takes the same structure, which r²SCAN+rVV10 in our DFT code relaxed, mostly from a learned potential's proposal. Each element's binding energies are tied to one measured line, so the functionals' agreement on their size shows little, and it's their changes between members that test them. The runs have a frozen core, and on our test molecules r²SCAN's 2p shifts of Al, Si, P and S were on average 6 to 7% larger than all-electron PySCF's, by up to 0.6 eV, and some metals' were off by as large a share or more. A small shift whose initial- and final-state parts nearly cancel can be off by a larger one. A member with unlike atoms of an element gives the sort that its note names. Unless the quantity names an element, that atom can be of another element from one member to the next, as the one that binds comes first. Outside metals each face has its own zero, its vacuum level, so a change of binding energy between faces includes that of their potentials, and spectra wouldn't show it as it stands. Members can differ in their site and coverage, and their own records have the known errors."], "members": [{"member": "Zr(NMe2)4", "note": "3d5/2 of Zr in Zr(NMe2)4, bonded to 4 N, and to 2 O of the surface; counted from free Zr(NMe2)4's Zr bonded to 4 N; its sort is unchecked against measurements", "r²SCAN": 0.83, "HSE06": 0.85, "PBEsol": 0.77}, {"member": "Sn(NMe2)4", "note": "3d5/2 of Sn in Sn(NMe2)4, bonded to 4 N, and to O of the surface; counted from free Sn(NMe2)4's Sn bonded to 4 N; its sort is unchecked against measurements", "r²SCAN": -0.23, "HSE06": -0.2, "PBEsol": -0.33}, {"member": "Hf(NMe2)4", "note": "4f7/2 of Hf in Hf(NMe2)4, bonded to 4 N, and to 2 O of the surface; counted from free Hf(NMe2)4's Hf bonded to 4 N; its sort is unchecked against measurements", "r²SCAN": 0.75, "HSE06": 0.76, "PBEsol": 0.67}], "agreement": {"margin": 0.1, "all methods": {"on_each_member's_sign": {"agree": 3, "disagree": 0}, "on_each_pair's_order": {"agree": 2, "disagree": 0, "too_close_to_tell": 1}}, "HSE06 against r²SCAN": {"on_each_member's_sign": {"agree": 3, "disagree": 0}, "on_each_pair's_order": {"agree": 2, "disagree": 0, "too_close_to_tell": 1}, "mean_difference": 0.02, "mean_absolute_difference_as_percent_of_the_mean_size": 3.3, "mean_absolute_difference_in_changes_between_members_as_percent_of_their_mean_size": 1.9}, "PBEsol against r²SCAN": {"on_each_member's_sign": {"agree": 3, "disagree": 0}, "on_each_pair's_order": {"agree": 2, "disagree": 0, "too_close_to_tell": 1}, "mean_difference": -0.08, "mean_absolute_difference_as_percent_of_the_mean_size": 13.3, "mean_absolute_difference_in_changes_between_members_as_percent_of_their_mean_size": 3.8}}}, {"quantity": "N 1s binding energy from the clean face's vacuum level, in eV", "methods_and_checks": ["Plane-wave PAW DFT in VASP 6.6.1, as the difference of total energies with and without a core hole, corrected on a surface for the hole's periodic images. Each functional takes the same structure, which r²SCAN+rVV10 in our DFT code relaxed, mostly from a learned potential's proposal. Each element's binding energies are tied to one measured line, so the functionals' agreement on their size shows little, and it's their changes between members that test them. The runs have a frozen core, and on our test molecules r²SCAN's 2p shifts of Al, Si, P and S were on average 6 to 7% larger than all-electron PySCF's, by up to 0.6 eV, and some metals' were off by as large a share or more. A small shift whose initial- and final-state parts nearly cancel can be off by a larger one. A member with unlike atoms of an element gives the sort that its note names. Unless the quantity names an element, that atom can be of another element from one member to the next, as the one that binds comes first. Outside metals each face has its own zero, its vacuum level, so a change of binding energy between faces includes that of their potentials, and spectra wouldn't show it as it stands. Members can differ in their site and coverage, and their own records have the known errors."], "members": [{"member": "Zr(NMe2)4", "note": "1s of N in Zr(NMe2)4, bonded to 2 C and Zr, and to Hf of the surface; its sort is unchecked against measurements", "r²SCAN": 402.75, "HSE06": 402.84, "PBEsol": 402.93}, {"member": "Sn(NMe2)4", "note": "1s of N in Sn(NMe2)4, bonded to 2 C and Sn, and to Hf of the surface; its sort is unchecked against measurements", "r²SCAN": 403.2, "HSE06": 403.31, "PBEsol": 403.33}, {"member": "Hf(NMe2)4", "note": "1s of N in Hf(NMe2)4, bonded to 2 C and Hf, and to Hf of the surface; its sort is unchecked against measurements", "r²SCAN": 402.76, "HSE06": 402.84, "PBEsol": 402.93}], "agreement": {"margin": 0.1, "all methods": {"on_each_member's_sign": {"agree": 3, "disagree": 0}, "on_each_pair's_order": {"agree": 2, "disagree": 0, "too_close_to_tell": 1}}, "HSE06 against r²SCAN": {"on_each_member's_sign": {"agree": 3, "disagree": 0}, "on_each_pair's_order": {"agree": 2, "disagree": 0, "too_close_to_tell": 1}, "mean_difference": 0.0933, "mean_absolute_difference_as_percent_of_the_mean_size": 0.0, "mean_absolute_difference_in_changes_between_members_as_percent_of_their_mean_size": 6.7}, "PBEsol against r²SCAN": {"on_each_member's_sign": {"agree": 3, "disagree": 0}, "on_each_pair's_order": {"agree": 2, "disagree": 0, "too_close_to_tell": 1}, "mean_difference": 0.16, "mean_absolute_difference_as_percent_of_the_mean_size": 0.0, "mean_absolute_difference_in_changes_between_members_as_percent_of_their_mean_size": 11.1}}}, {"quantity": "C 1s binding energy from the clean face's vacuum level, in eV", "methods_and_checks": ["Plane-wave PAW DFT in VASP 6.6.1, as the difference of total energies with and without a core hole, corrected on a surface for the hole's periodic images. Each functional takes the same structure, which r²SCAN+rVV10 in our DFT code relaxed, mostly from a learned potential's proposal. Each element's binding energies are tied to one measured line, so the functionals' agreement on their size shows little, and it's their changes between members that test them. The runs have a frozen core, and on our test molecules r²SCAN's 2p shifts of Al, Si, P and S were on average 6 to 7% larger than all-electron PySCF's, by up to 0.6 eV, and some metals' were off by as large a share or more. A small shift whose initial- and final-state parts nearly cancel can be off by a larger one. A member with unlike atoms of an element gives the sort that its note names. Unless the quantity names an element, that atom can be of another element from one member to the next, as the one that binds comes first. Outside metals each face has its own zero, its vacuum level, so a change of binding energy between faces includes that of their potentials, and spectra wouldn't show it as it stands. Members can differ in their site and coverage, and their own records have the known errors."], "members": [{"member": "Zr(NMe2)4", "note": "1s of C in Zr(NMe2)4, bonded to 3 H and N; its sort is unchecked against measurements", "r²SCAN": 290.08, "HSE06": 290.12, "PBEsol": 290.04}, {"member": "Sn(NMe2)4", "note": "1s of C in Sn(NMe2)4, bonded to 3 H and N; its sort is unchecked against measurements", "r²SCAN": 290.4, "HSE06": 290.44, "PBEsol": 290.38}, {"member": "Hf(NMe2)4", "note": "1s of C in Hf(NMe2)4, bonded to 3 H and N; its sort is unchecked against measurements", "r²SCAN": 290.22, "HSE06": 290.23, "PBEsol": 290.2}], "agreement": {"margin": 0.1, "all methods": {"on_each_member's_sign": {"agree": 3, "disagree": 0}, "on_each_pair's_order": {"agree": 3, "disagree": 0}}, "HSE06 against r²SCAN": {"on_each_member's_sign": {"agree": 3, "disagree": 0}, "on_each_pair's_order": {"agree": 3, "disagree": 0}, "mean_difference": 0.03, "mean_absolute_difference_as_percent_of_the_mean_size": 0.0, "mean_absolute_difference_in_changes_between_members_as_percent_of_their_mean_size": 9.4}, "PBEsol against r²SCAN": {"on_each_member's_sign": {"agree": 3, "disagree": 0}, "on_each_pair's_order": {"agree": 3, "disagree": 0}, "mean_difference": -0.0267, "mean_absolute_difference_as_percent_of_the_mean_size": 0.0, "mean_absolute_difference_in_changes_between_members_as_percent_of_their_mean_size": 6.2}}}, {"quantity": "shift from the substrate's own line, of a surface atom that the species has changed, in eV", "methods_and_checks": ["Plane-wave PAW DFT in VASP 6.6.1, as the difference of total energies with and without a core hole, corrected on a surface for the hole's periodic images. Each functional takes the same structure, which r²SCAN+rVV10 in our DFT code relaxed, mostly from a learned potential's proposal. Each element's binding energies are tied to one measured line, so the functionals' agreement on their size shows little, and it's their changes between members that test them. The runs have a frozen core, and on our test molecules r²SCAN's 2p shifts of Al, Si, P and S were on average 6 to 7% larger than all-electron PySCF's, by up to 0.6 eV, and some metals' were off by as large a share or more. A small shift whose initial- and final-state parts nearly cancel can be off by a larger one. A member with unlike atoms of an element gives the sort that its note names. Unless the quantity names an element, that atom can be of another element from one member to the next, as the one that binds comes first. Outside metals each face has its own zero, its vacuum level, so a change of binding energy between faces includes that of their potentials, and spectra wouldn't show it as it stands. Members can differ in their site and coverage, and their own records have the known errors."], "members": [{"member": "Zr(NMe2)4", "note": "4f7/2 of surface Hf bonded to 6 O, and to N of the species; its sort is unchecked against measurements", "r²SCAN": -0.06, "HSE06": -0.04, "PBEsol": -0.07}, {"member": "Sn(NMe2)4", "note": "4f7/2 of surface Hf bonded to 6 O, and to N of the species; its sort is unchecked against measurements", "r²SCAN": -0.03, "HSE06": -0.01, "PBEsol": -0.04}, {"member": "Hf(NMe2)4", "note": "4f7/2 of surface Hf bonded to 6 O, and to N of the species; its sort is unchecked against measurements", "r²SCAN": -0.04, "HSE06": -0.02, "PBEsol": -0.06}], "agreement": {"margin": 0.1, "all methods": {"on_each_member's_sign": {"agree": 0, "disagree": 0, "too_close_to_tell": 3}, "on_each_pair's_order": {"agree": 0, "disagree": 0, "too_close_to_tell": 3}}, "HSE06 against r²SCAN": {"on_each_member's_sign": {"agree": 0, "disagree": 0, "too_close_to_tell": 3}, "on_each_pair's_order": {"agree": 0, "disagree": 0, "too_close_to_tell": 3}, "mean_difference": 0.02, "mean_absolute_difference_as_percent_of_the_mean_size": null, "mean_absolute_difference_in_changes_between_members_as_percent_of_their_mean_size": null}, "PBEsol against r²SCAN": {"on_each_member's_sign": {"agree": 0, "disagree": 0, "too_close_to_tell": 3}, "on_each_pair's_order": {"agree": 0, "disagree": 0, "too_close_to_tell": 3}, "mean_difference": -0.0133, "mean_absolute_difference_as_percent_of_the_mean_size": null, "mean_absolute_difference_in_changes_between_members_as_percent_of_their_mean_size": null}}}]}